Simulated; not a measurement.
{"property": "adsorption energy", "adsorbate": "CO2", "adsorbate_name": "carbon dioxide", "adsorbate_formula": "CO2", "surface": "bare W(110)", "series": ["Adsorption of oxidants on bare W(110), changing the oxidant", "Adsorption of CO2 on the close-packed faces of bare metals, changing the metal", "Adsorption of CO2 on the metals, nitrides and oxides that meet in selective deposition, changing the surface"], "definition": "The energy of the slab with one adsorbate, less those of the relaxed clean slab and the free adsorbate, so that a negative one means binding. It has no zero-point, thermal or spin–orbit term.", "method": "Plane-wave PAW DFT, with a dipole correction and Gaussian smearing of 0.2 eV, extrapolated to none. r²SCAN+rVV10 relaxed the slabs at a cutoff of 570 eV with a Γ-centred 3×3 mesh. rev-vdW-DF2 and vdW-DF2 each relaxed the lowest structure and its references again, with no search of its own (so a looser form may be lower in it) and with the slab scaled to its own lattice, at 510 eV (570 for vdW-DF2). The free adsorbate is in a box, at Γ with 0.01 eV of smearing. The DFT code's cutoffs are the middle of a smooth edge, and its single points have its search for lower electronic states. The slab's runs have no spin.", "slab": "The slab was cut from the bulk crystal, with 4 atomic layers. The lowest 2 are held at the bulk's places. Its cell has 64 W, and one adsorbate on one side, which is 0.88 per nm².", "search": "The learned potential PET-MAD with D3 and another learned potential proposed poses from 208 starts and 24 further moves. DFT took a few steps in 12 trials, and went on to relax 4. The search was for the whole molecule, and didn't look for its reactions, whose products may lie much lower. Starts were put in contact, so a barrier may lie between the gas and a structure here.", "known_errors": "Against 16 measured energies of NH₃ and small organic molecules on Cu, Ag, Au and Pt, r²SCAN+rVV10 failed our check. It missed them by 0.22 eV on average (31% of their mean), always binding too strongly, and changes between like cases by 0.22 eV (42%). The other methods' errors in the energies were 11% in rev-vdW-DF2, 34% in vdW-DF2 and 55% in RPBE (4 cases). Against the RPA on its own structures, on Cu, Ru, Mo and TiN, r²SCAN+rVV10 bound molecules more strongly by 0.42 eV on average (44%, in 38 cases), and atoms and radicals by 0.45 eV (12%, in 17). rev-vdW-DF2 did so by 21% and 13%. In 70 random cases, two searches that were at least as thorough as this one differed by over 0.05 eV in five (by up to 1.2 eV, or about 50%), and in a sixth only one of them found a minimum with the molecule whole. So a lower structure is missed in a few per cent or more. In 25 cases, 1.3 to 2 times the area moved the energy by 0.02 eV on average (1%), and 0.19 at most. On ten metallic faces two more held layers moved CO's and O's energies by 0.06 eV on average (2%), and by 0.13 at most.", "adsorption_energy_eV": {"r²SCAN+rVV10": -1.86, "rev-vdW-DF2": -1.62, "vdW-DF2": -0.94}, "agreement": "The 3 functionals agree on the sign. They span 0.92 eV, or 49% of r²SCAN+rVV10's value.", "lower_product_from_another_start": {"about": "So in r²SCAN+rVV10 the whole adsorbate is at best metastable. The barrier to this wasn't calculated and may be high, and other products may lie lower.", "binding": "It is split into CO (bonded to the surface's W) and O (bonded to the surface's W). Within the adsorbate 1 C–O bond opened.", "energy_from_the_same_zero_eV": {"r²SCAN+rVV10": -3.66, "rev-vdW-DF2": -3.23, "vdW-DF2": -2.6}}, "log10_of_the_desorption_rate_per_s": {"about": "Only an estimate, which takes the binding energy for the barrier. Its prefactor of 1e16 per second is assumed, and could be off by two or three powers of ten. Each 0.1 eV of error in the energy is about another, and r²SCAN+rVV10 mostly binds too strongly, so the true rate is probably higher, and may lie outside the range. A reaction may come first.", "150 °C": {"r²SCAN+rVV10": -6, "range_over_the_functionals": [-6, 5]}, "300 °C": {"r²SCAN+rVV10": 0, "range_over_the_functionals": [0, 8]}}, "in_r²SCAN+rVV10": {"geometry": {"about": "A bond here is a distance within 0.4 Å of the sum of two covalent radii, or 0.3 Å with H.", "binding": "Its C is bonded to 2 W of the surface; 1 of its O is bonded to 1 W of the surface; 1 of its O is bonded to 2 W of the surface.", "bonds_to_the_surface": {"adsorbate C (which had bonds to 2 O) to surface W": {"ang": [2.1, 2.35], "bond_index_ICOBI": [0.68, 0.23]}, "adsorbate O (which had bonds to 1 C) to surface W": {"ang": [2.1, 2.11, 2.26], "bond_index_ICOBI": [0.47, 0.41, 0.33]}}, "height_of_its_lowest_C_over_the_outermost_W_ang": 1.51, "its_most_changed_bonds_free_and_adsorbed_ang": {"C–O": [[1.16, 1.394], [1.16, 1.299]]}, "angles_free_and_adsorbed_deg": {"at its bonded C": [[180.0], [117.5]]}, "largest_move_in_the_slab_but_for_H_ang": {"W": 0.19}, "shortest_distance_to_its_periodic_images_ang": 8.89}, "parts_of_the_energy_eV": {"straining_the_slab": 0.41, "straining_the_adsorbate": 4.59, "joining_the_two_in_those_shapes": -6.86}, "rVV10's_term_within_the_whole_eV": -0.29, "bader_charges_e": {"net_on_the_adsorbate's_atoms": -1.52, "at_its_closest_bonds_before_and_after": {"adsorbate C (which had bonds to 2 O)": [2.34, 0.77], "adsorbate O (which had bonds to 1 C)": [-1.17, -1.16], "surface W": [-0.06, 0.27]}}, "dipole_of_the_free_adsorbate_debye": 0.0, "work_function_clean_and_covered_eV": [4.99, 5.19], "d_band_centre_of_the_clean_site_from_the_fermi_level_eV": {"W": 0.0}, "vibrations": {"about": "Harmonic and unscaled. The slab is fixed. Modes against the surface are rough, and those under 100 cm⁻¹ aren't listed.", "free_per_cm": [2416, 1361, 668, 668], "adsorbed_per_cm": [1239, 938, 659, 492, 390, 355, 262, 246, 174], "change_of_zero_point_energy_on_adsorption_eV": -0.02}, "other_relaxed_structures": [{"binding": "2 of its O are each bonded to 1 W of the surface; its C is bonded to 1 W of the surface.", "closest_bonds": ["adsorbate O (which had bonds to 1 C) to surface W, 2.01 Å", "adsorbate O (which had bonds to 1 C) to surface W, 2.01 Å"], "energy_from_the_same_zero_eV": -1.73}], "structure": {"about": "In Å, from the slab's nearest atom, with z along the outward normal.", "cell_ang": [[10.951, 0.0, 0.0], [-3.65, 10.325, 0.0], [0.0, 0.0, 24.0]], "adsorbate": ["O -0.21 2.22 2.14", "C 0.52 1.33 1.53", "O 1.90 1.43 1.68"], "nearest_atoms_of_the_slab": ["W 0.00 0.00 0.00", "W -0.86 2.69 0.20", "W 1.96 2.73 0.02", "W 2.83 0.11 0.10", "W 4.68 2.69 -0.01", "W 0.98 1.39 -2.14", "W -2.68 0.07 -0.01", "W 1.00 5.26 -0.01", "W -3.55 2.65 0.01", "W -1.73 5.24 0.01"]}}, "as_the_other_functionals_relaxed_it": {"rev-vdW-DF2": {"lattice_longer_by_percent": 0.3, "bond_from_its_C_to_W_ang": 2.1}, "vdW-DF2": {"lattice_longer_by_percent": 2.7, "binding": "Its C is bonded to 2 W of the surface; 1 of its O is bonded to 2 W of the surface; 1 of its O is bonded to 1 W of the surface.", "bond_from_its_C_to_W_ang": 2.14}}, "orbital_levels_from_the_vacuum_eV": {"about": "An empty level within 1.2 eV of the vacuum is left out.", "r²SCAN+rVV10": {"free_adsorbate": {"highest_filled": -9.39}}}, "runs_below": "They are those on the slab with its adsorbate, and any that ran out of memory. The references' had like inputs, and are left out with their warnings. The first steps were stopped after six on purpose, which the DFT code can call a failure.", "run_times": ["relaxations with a learned potential, and not DFT (67 atoms): 15 s on one shared H100.", "search for poses with the learned potential PET-MAD-S 1.6.0 and D3 (67 atoms): 622 s on 16 vCPUs (AMD EPYC).", "r²SCAN+rVV10 first steps from several poses in the DFT code, 4 runs (67 atoms): 905 to 1,723 s each on 8 vCPUs (AMD EPYC, Intel Xeon).", "r²SCAN+rVV10 relaxation, 2 runs (67 atoms): 358 to 593 s each on 8 vCPUs (AMD EPYC, Intel Xeon).", "r²SCAN+rVV10 forces at displaced structures, for vibrations, in the DFT code (67 atoms): 2,494 s on 8 vCPUs (AMD EPYC).", "r²SCAN+rVV10 single point, 3 runs (67 atoms): 358 to 858 s each on 8 vCPUs (AMD EPYC, Intel Xeon).", "rev-vdW-DF2 relaxation, 2 runs (67 atoms): 212 to 373 s each on 8 vCPUs (AMD EPYC).", "rev-vdW-DF2 single point, 2 runs (67 atoms): 107 to 109 s each on 8 vCPUs (AMD EPYC, Intel Xeon).", "vdW-DF2 relaxation, 2 runs (67 atoms): 393 to 609 s each on 8 vCPUs (AMD EPYC).", "vdW-DF2 single point, 2 runs (67 atoms): 143 to 386 s each on 8 vCPUs (AMD EPYC, Intel Xeon)."]}